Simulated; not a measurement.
{"formula": "LaNi2GeN", "space_group": "Cmcm", "property": "band gap", "method": {"name": "HSE06, without phonons or spin–orbit coupling", "program": "dft", "known_error": "In our tests HSE06 closed several narrow gaps, of up to 0.3 eV, and an optical one of 0.75 eV. A zero can also be false where the real crystal has a lower symmetry."}, "notes": ["The calculation keeps the crystal's symmetry, so it could miss a gap that needs orbitals or charges to order, or atoms to pair."], "values": {"band_gap_eV": 0.0}, "structure": {"cell": {"a": 3.677, "b": 11.357, "c": 6.99}, "sites": [["La", "4c", 0, 0.4607, 0.25], ["Ni", "8f", 0, 0.1669, 0.0532], ["Ge", "4c", 0, 0.731, 0.25], ["N", "4a", 0, 0, 0]], "relaxed_in": "r²SCAN", "starting_structure": "a calculated one from the Alexandria database"}, "ground_state": {"method": "r²SCAN", "program": "dft", "energy_above_hull_meV_per_atom": 45, "band_gap_eV": 0.0, "magnetic_order": "none"}, "run_times": {"this_property": ["HSE06 single point with band energies (10 atoms, 96 k-points, bands at 9 k-points): 28 s on 16 vCPUs (AMD EPYC).", "HSE06 single point (10 atoms, 96 k-points): 21 s on 16 vCPUs (AMD EPYC).", "Together these used 13 vCPU-minutes."]}}